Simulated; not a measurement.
{"step": "Al(C2H5)3Cl* → Al(C2H5)3* + Cl*", "face": "η₂-CuAl(001)", "about": "Part of a network of reactions for the thermal atomic layer deposition of CuAl on itself. The slab was cut from the crystal at rev-vdW-DF2's lattice (a = 12.064, b = 4.085, c = 6.914 Å), and is 11.3 Å thick, with its lowest 70% of atoms held and Al and Cu outermost. That cell is monoclinic, with β = 124.9°. In rev-vdW-DF2 it had the lowest surface energy of 43 endings of 6 low-index faces that aren't polar, each in its smallest cell, at chemical potentials midway between those of the film's equilibria with its two neighbouring solids. In rev-vdW-DF2's tests of this slab with Cl, CO and an adatom, a finer k-mesh than the energies' moved an energy of adsorption by up to 0.02 eV (1.6%), a wider cell (where the site was the same) by 0.01 eV (1.1%), and more held layers by 0.05 eV (3.6%), where the percentages are of those energies' mean size. The film is taken to be this form of the crystal, though it may grow in another, or be amorphous.", "method": "Plane-wave PAW DFT in our DFT code. rev-vdW-DF2 made the structures and vibrations, from starts that learned potentials proposed, and r²SCAN+rVV10, optB88-vdW and RPBE are single points on those structures. optB88-vdW is close kin to rev-vdW-DF2, so their agreement shows little, and RPBE has no dispersion, so it binds large fragments too weakly. A star marks what is adsorbed. Each fragment is alone in its cell on a clean face, where a film that grows is crowded and rough. Energies are electronic, with no zero-point energy unless they say so. The slab is Al60Cu55, with its lowest 80 atoms held, in a cell of 1.23 nm² by 30 Å, with a dipole correction. Its k-mesh is 2×2 shifted for structures and 3×3 shifted for energies, which are extrapolated from a Gaussian smearing of 0.2 eV. Each energy had a search for lower electronic states. rev-vdW-DF2's also tested for a magnet, and the other methods have spin only where it found one. Wavenumbers are with the slab held still, so by the reduced mass the stretch of a bond to one of its atoms is too low, by up to about half where that atom is much the lighter. Reactants and products are each at their lowest found, and apart, from runs that aren't among those timed here. For a metal complex that any cycle doses, a whole silane, H2, O2, O3 and N2O, that is only among the forms in which it lands from the gas. Atoms count as bonded within 1.22 times the sum of their covalent radii plus 0.1 Å, and hollows of different stacking aren't told apart.", "search": "The learned potential PET-MAD began 18 scans and 40 guesses with the bonds half made, and refined the lowest, which it also tried at 24 other places. Another learned potential climbed from 32 copies of the lowest tops. DFT tried 3 of the lowest paths, and a lower one may exist. Moves between sites and conformers are taken to be faster than the step. One calculator jumped between all these structures, which is the likely cause of any warning on its trajectory's energy.", "known_errors": ["Against 15 barriers of small molecules on Ru, Rh, Ir and NiAl, derived from measurements (three are those of functionals that match molecular beams, one of them RPBE), the mean absolute error was 0.41 eV (46% of the mean size) in rev-vdW-DF2, 0.50 (55%) in r²SCAN+rVV10, 0.35 (39%) in optB88-vdW and 0.16 (18%) in RPBE. On average rev-vdW-DF2 put the 7 from the gas 0.56 eV (77%) too low, the 5 splittings on the surface 0.29 eV (31%) too low and the 3 recombinations 0.28 eV (22%) too high. In rev-vdW-DF2, 29 differences between them of over 0.2 eV (0.87 on average) were 58% off, and 86% had the right sign. So rev-vdW-DF2 missed our pass mark (0.2 eV and 25%, with differences under 50% off and 85% right in sign). RPBE met it. Trends between faces are barely tested. No measured case had a halogen, a precursor or a large ligand, or was on Mo or a silicide.", "In all 26 whole reactions that were checked against tabulated enthalpies (of metal halides, carbonyls and RuO₄), all four methods put the way from the gaseous precursor to the film too far uphill, by a mean 1.6 to 1.9 eV a molecule (47% to 57% of the mean size). Their spread doesn't show this error, and how it's shared among the steps is unknown.", "A random 162 steps were searched again on PET-MAD alone, about three times as hard and from another seed. In rev-vdW-DF2 its top was over 0.1 eV lower (about 14% of a typical barrier) in 24, and that much higher in 11. Only 10 of the lower ones were converged saddles that lead to the products, and those were at most 0.5 eV lower.", "As a test of the program alone, VASP made r²SCAN+rVV10 single points on the same structures for 1099 steps of smaller fragments without spin. Its barriers differed from our DFT code's by a mean 0.004 eV (0.6% of their mean size), and by at most 0.03."], "outcome": "On the lowest proposed path DFT couldn't converge this step's saddle, so the barrier is only an estimate, which may be too high or too low. The top is no stationary point: DFT relaxed it with its reacting coordinates held where PET-MAD's path was highest, and with springs on any other bond within the adsorbate that was about to part. Its distances from the slab were held too, as a first relaxation slid away from that point or was otherwise unsound. ", "reaction_energy_eV": {"rev-vdW-DF2": -0.18, "r²SCAN+rVV10": -0.23, "optB88-vdW": -0.12, "RPBE": -0.11, "range": "0.12 eV, 75% of their mean size (0.11 eV without RPBE)", "signs": "agree"}, "in_rev-vdW-DF2": {"apart": {"Al(C2H5)3Cl*": "C to 1 Al; Cl to 1 Al", "Al(C2H5)3*": "Al to 2 Al and 1 Cu; C to 1 Al (×2)", "Cl*": "Cl to 1 Al"}, "at_the_top": {"bonds_to_the_slab_Å": {"H17–Al(s)": [2.01], "Cl23–Al(s)": [2.18]}, "own_bonds_Å": {"Al1–C2": 1.98, "C2–C5": 1.53, "Al1–C9": 1.99, "C9–C12": 1.53, "Al1–C16": 2.03, "C16–C19": 1.54}, "bader_charge_e": -1.03, "bader_charges_e": {"Al1": 2.17, "C2": -0.64, "C5": 0.01, "C9": -0.67, "C12": 0.04, "C16": -0.7, "C19": 0.03, "Cl23": -0.83}, "work_function_eV": {"clean": 4.09, "with_it": 4.09}, "largest_move_of_a_slab_atom_Å": 0.25, "wavenumbers_cm-1": "78i 37 43 45 52 64 70 77 84 102 104 115 151 177 192 206 235 241 270 289 302 452 521 577 589 624 633 877 907 912 919 929 937 972 989 999 1162 1164 1165 1198 1219 1280 1324 1346 1356 1384 1393 1398 1415 1431 1438 1440 1443 1450 2689 2839 2846 2886 2900 2907 2912 2915 2936 2938 2943 2971 2978 2991 3006"}}, "run_times": ["a search for a fragment's poses with the learned potential PET-MAD (138 atoms): 1,561 s on 16 vCPUs (AMD EPYC).", "a search for a step's saddles with the learned potential PET-MAD (138 atoms): 2,500 s on 16 vCPUs (Intel Xeon).", "rev-vdW-DF2 search for a saddle and its ends in our DFT code, with the learned potential PET-MAD choosing the steps, 3 runs (138 atoms): 3,034 to 4,728 s each on 16 vCPUs (AMD EPYC, Intel Xeon).", "rev-vdW-DF2 relaxation of a slab in our DFT code (115 atoms): 109 s on 16 vCPUs (Intel Xeon).", "rev-vdW-DF2 single point on a slab in our DFT code, with a search for lower electronic states, 3 runs (115 to 138 atoms): 36 to 521 s each on 16 vCPUs (AMD EPYC).", "r²SCAN+rVV10 single point on a slab in our DFT code, with a search for lower electronic states, 2 runs (115 to 138 atoms): 228 to 718 s each on 16 vCPUs (AMD EPYC, Intel Xeon).", "optB88-vdW single point on a slab in our DFT code, with a search for lower electronic states, 2 runs (115 to 138 atoms): 109 to 135 s each on 16 vCPUs (Intel Xeon).", "RPBE single point on a slab in our DFT code, with a search for lower electronic states, 2 runs (115 to 138 atoms): 85 to 108 s each on 16 vCPUs (AMD EPYC, Intel Xeon).", "searches for saddles and their ends with a learned potential, and not DFT (138 atoms): 34 s on one shared H100.", "rev-vdW-DF2 relaxation of a held top in our DFT code, with the learned potential PET-MAD choosing the steps (138 atoms): 371 s on 16 vCPUs (Intel Xeon).", "rev-vdW-DF2 force constants of an adsorbate by finite differences in our DFT code, 4 runs (138 atoms): 916 to 994 s each on 16 vCPUs (AMD EPYC)."]}